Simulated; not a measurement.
{"formula": "Ca2CePaP4", "space_group": "P2/m", "property": "orbital make-up of the electronic states", "method": {"name": "r²SCAN, with Löwdin's projections of the states", "program": "our DFT code", "known_error": "In our tests on 61 crystals, our DFT code and VASP agreed within 0.05 eV on a centre and 1 point on a share nine times in ten, but another choice of orbitals often changes a share by 10 to 60% of itself, and typically moves a centre by 0.1 eV, or by 0.3 for an early metal's d and 0.7 for a metal's p."}, "notes": ["Our DFT code projects the states on free atoms' orbitals, made orthogonal by Löwdin's method, and our own script averages over energy, so counts and shares are approximate.", "A shell's centre is the mean energy of the middle 80% of its filled states, over all its element's atoms, and its marks are the means around their 10% and 90% points. Its count includes its share of the bonds, so a formally empty shell has one too.", "Energies are from the Fermi level, and states are counted down to −12 eV, or −17 for Ce 5d, Pa 6d and P 3p. A shell may have gaps between its marks, so its centre is a mean and needn't be a level. Weight in a distant band can pull a mark far out, and the centre too.", "In reality the 5f states of Pa are much changed by spin–orbit coupling and by correlation, which are left out, so their figures are only a rough guide.", "Densities of states are of both spins, and are converged to about 5%, except beside narrow peaks and in dips. Those at the Fermi level are averaged over about 0.1 eV, so beside a steep edge they take in its tail.", "The rest of the states lies in shells that aren't named, such as most elements' outer s, or in no orbital, as between the atoms. Most metals' empty p shells aren't projected on, so their neighbours' counts and shares take in part of that weight.", "The empty d shell of Ca is projected on for the shares, and not for the counts.", "The d shells of Ca, Ce and Pa are wide enough to take in part of the neighbours' states, so their weight in the filled states and at the Fermi level can be too high.", "These states are calculated without spin–orbit coupling, which would split Ce 4f.", "The remaining notes are on the crystal's structure and ground state.", "Few compounds of Pa have been made, so a missing competing phase is likelier than usual.", "r²SCAN leaves the 4f electron of trivalent Ce at the Fermi level, which can make an insulator a metal. A partly filled 4f shell has several states in r²SCAN, and a calculation can end in one that is up to 0.1 eV per atom above the lowest.", "DFT can miss strong correlation in the 5f bands of protactinium, so the real states at the Fermi level may be quite different.", "r²SCAN can give a metal moments that are too large, or that the real one lacks, and can choose the wrong order."], "caution": "The crystal's structure or ground state is in some doubt; see the notes after the results.", "structure": {"cell": {"a": 7.073, "b": 4.137, "c": 7.161, "beta": 109.58}, "sites": [["Ca", "1a", 0, 0, 0], ["Ca", "1f", 0, 0.5, 0.5], ["Ce", "1e", 0.5, 0.5, 0], ["Pa", "1g", 0.5, 0, 0.5], ["P", "2m", 0.2659, 0, 0.7404], ["P", "2n", 0.2693, 0.5, 0.268]], "relaxed_in": "r²SCAN", "starting_structure": "a calculated one from the Alexandria database"}, "values": {"filled_shells": {"Ce 5d": {"electrons_per_atom": 2.1, "centre_eV": null, "lower_mark_eV": null, "upper_mark_eV": -1.7}, "Ce 4f": {"electrons_per_atom": 1.2, "centre_eV": -0.38, "lower_mark_eV": -1.9, "upper_mark_eV": 0.0}, "Pa 6d": {"electrons_per_atom": 2.9, "centre_eV": null, "lower_mark_eV": null, "upper_mark_eV": -2.0}, "Pa 5f": {"electrons_per_atom": 1.6, "centre_eV": -1.79, "lower_mark_eV": -3.6, "upper_mark_eV": -1.2}, "P 3p": {"electrons_per_atom": 4.1, "centre_eV": -2.36, "lower_mark_eV": -3.6, "upper_mark_eV": -1.4}}, "states_at_the_fermi_level_per_eV_per_atom": 0.39, "mean_states_per_eV_per_atom_in_ranges_from_the_fermi_level": {"−1.5 to 0 eV": 0.33, "−0.3 to 0 eV": 0.41, "0 to 0.3 eV": 0.4, "0 to 1.5 eV": 1.68}, "shares_at_the_fermi_level_percent": {"Ce 4f": 74, "Pa 5f": 7, "Ca 3d": 6, "Pa 6d": 5, "Ce 5d": 4, "P 3p": 2, "the rest": 1}, "states_at_the_fermi_level_per_eV_per_atom_of_its_element": {"Ca 3d": 0.094, "Ce 5d": 0.14, "Ce 4f": 2.34, "Pa 6d": 0.16, "Pa 5f": 0.23, "P 3p": 0.013}}, "ground_state": {"method": "r²SCAN", "program": "our DFT code", "energy_above_hull_meV_per_atom": 22, "magnetic_order": "ferromagnetic", "kind_of_order_is_decided_in_this_method": false}, "notes_on_the_results": {"notes": ["Part of Ce 5d lies far down, among the s bands, which pull its lower mark down to −9.6 eV, and can pull its centre too, which comes out at −3.27 eV, so neither is given as a value.", "Part of Pa 6d lies far down, among the s bands, which pull its lower mark down to −9.9 eV, and can pull its centre too, which comes out at −3.93 eV, so neither is given as a value.", "Within 1.5 eV of the Fermi level the density of states, per eV and atom and averaged over about 0.1 eV, is highest (2.88) at +0.75 eV. It stays above half of that from +0.33 to +1.08 eV. Unaveraged, it is under 0.002, as in a gap or a very light band, from about −0.84 to −0.19 eV.", "The remaining notes are on the crystal's structure and ground state.", "The magnetic order is undecided, since the lowest states are too close to rank with confidence."]}, "run_times": {"this_property": ["Our DFT code, r²SCAN single point with density of states, 2 runs (8 atoms, 324 k-points, 1,600-point k-mesh for the density of states, spin-polarised): 86 to 99 s each on 16 vCPUs (Intel Xeon).", "Of these, the runs added for the analysis of the shells (methods run: r²SCAN) used 23 vCPU-minutes.", "Of these, the runs added for the analysis of the Fermi level (methods run: r²SCAN) used 26 vCPU-minutes.", "A calculation may also rest on runs that weren't added for it."]}}